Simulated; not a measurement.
{"formula": "Ag2MnV2Se6", "space_group": "C2/m", "property": "relaxed structure and formation energy", "method": {"name": "r²SCAN", "program": "dft", "known_error": "On magnetic metals in our tests, it missed measured formation enthalpies by 0.08 eV per atom and volumes by 2% on average. Its competing phases and elements may have used any of our builds. Put on one zero, their energies agreed within 0.13 meV per atom in nine of ten, but about one magnetic run in fifty ended in another state."}, "notes": ["The hull is built from a list of measured and predicted phases of these elements, in the same method. Most of those were relaxed by a learned potential and then loosely by DFT, which in a few left the potential's cell as it was.", "In our tests the cohesive energies of 22 transition metals missed by 0.4 eV per atom on average, and a compound carries its elements' errors in proportion.", "A label such as Se1 counts that element's sites, in the structure's order.", "Our list of phases has no other structure of this formula, so none was compared.", "r²SCAN can give a metal moments that are too large, or that the real one lacks, and can choose the wrong order."], "caution": "Some of these results are doubtful; see the notes after them.", "values": {"formation_energy_eV_per_atom": -0.644, "energy_above_hull_meV_per_atom": 37, "cohesive_energy_eV_per_atom": 3.69, "band_gap_eV": 0.0, "states_at_fermi_level_per_eV_per_atom": 0.1, "unenhanced_sommerfeld_coefficient_mJ_per_K2_per_mol_of_atoms": 0.23, "density_g_per_cm3": 5.48, "volume_Å3_per_atom": 23.3, "magnetic_order": "ferromagnetic", "kind_of_order_is_decided_in_this_method": false, "net_moment_μB_per_formula_unit": 7.0, "dimensions_of_bonding": 3, "is_polar": false, "nearest_neighbours_Å": {"V–Se": 2.45, "Ag–Se": 2.49, "Mn–Se": 2.49}, "neighbours": {"Ag": "2 Se at 2.49 Å (166° apart) and 1 Ag at 3.06 Å [2 more Se at 3.56 Å]", "Mn": "6 Se (4 at 2.49 and 2 at 2.60 Å) [MnSe₆ octahedron, angles 85 to 95°]", "V": "6 Se (2 at 2.45, 2 at 2.57 and 2 at 2.63 Å) and 1 V at 3.14 Å [VSe₆ octahedron, angles 80 to 100°]", "Se1": "2 V at 2.45 Å and 1 Mn at 2.60 Å", "Se2": "1 Ag at 2.49 Å, 1 Mn at 2.49 Å and 2 V at 2.57 and 2.63 Å"}, "shortest_distances_of_other_pairs_Å": {"Mn–V": 3.57}, "lowest_mixture_of_other_formulas": [{"formula": "V5Se8", "space_group": "C2/m", "share_of_atoms": 0.473, "formation_energy_eV_per_atom": -0.98, "structure_is_from": "the Materials Project"}, {"formula": "Ag2Se", "space_group": "P2_12_12_1", "share_of_atoms": 0.273, "formation_energy_eV_per_atom": -0.132, "structure_is_from": "the Materials Project"}, {"formula": "MnSe2", "space_group": "P-3m1", "share_of_atoms": 0.218, "formation_energy_eV_per_atom": -0.675, "structure_is_by_analogy": true}, {"formula": "MnSe", "space_group": "F-43m", "share_of_atoms": 0.036, "formation_energy_eV_per_atom": -0.94, "structure_is_from": "the Materials Project"}], "energy_above_that_mixture_meV_per_atom": 37}, "structure": {"cell": {"a": 6.406, "b": 10.834, "c": 7.405, "beta": 94.22}, "sites": [["Ag", "4g", 0, 0.141, 0], ["Mn", "2c", 0, 0, 0.5], ["V", "4h", 0, 0.3551, 0.5], ["Se", "4i", 0.3457, 0, 0.7074], ["Se", "8j", 0.1448, 0.1694, 0.3188]], "relaxed_in": "r²SCAN", "before_relaxation": {"source": "a calculated one from the Alexandria database", "space_group": "C2/m", "cell": {"a": 5.927, "b": 10.575, "c": 7.918, "beta": 102.87}, "sites": [["Ag", "4g", 0, 0.1511, 0], ["Mn", "2c", 0, 0, 0.5], ["V", "4h", 0, 0.3727, 0.5], ["Se", "4i", 0.3821, 0, 0.7198], ["Se", "8j", 0.1057, 0.1736, 0.3249]]}}, "notes_on_the_results": {"notes": ["DFT reaches this structure both by itself and after a learned potential has taken the relaxation's first steps. No distortion of lower symmetry was looked for, except any that an order of spins or orbitals brings, so the crystal may be unstable against one.", "The states at the Fermi level are averaged over about 0.1 eV. Its bands overlap so little that this average may be what gives it most of them, so they and the Sommerfeld coefficient are only rough.", "Through its 6 Se, Mn shares edges with 6 V. Through its 6 Se, V shares edges with 3 Mn and 3 V. That count leaves out Ag.", "The formation energy is relative to fcc Ag, antiferromagnetic δ-Mn (lower in r²SCAN than its usual form), bcc V and trigonal Se.", "The MnSe₂ in the mixture lies 46 meV per atom below a measured form, which is in space group Pa-3 (COD 1010097).", "The MnSe in the mixture lies 40 meV per atom below its usual form, which is in space group Fm-3m (COD 1541251).", "The magnetic order is undecided, since the lowest states are too close to rank with confidence.", "Any gap is under 0.05 eV, as the valence and conduction bands touch or nearly do.", "Its bands, in r²SCAN, touch or overlap only slightly, and that functional can close a real gap."]}, "run_times": {"relaxation_and_ground_state": ["The learned potential PET-OMat, first guess at the structure, which DFT may not use (11 atoms): 7 s on 4 vCPUs (Intel Xeon).", "r²SCAN single point, 2 runs (11 atoms, 45 k-points, spin-polarised): 15 to 16 s each on 4 vCPUs (AMD EPYC).", "r²SCAN single point, 26 runs (spin-polarised): from 9 s (11 atoms, 180 k-points, light settings) to 76 s (22 atoms, 96 k-points, light settings) on 16 vCPUs (AMD EPYC), summing to 15 min.", "r²SCAN relaxation, 5 runs (11 atoms, spin-polarised): from 10 s (60 k-points, 2 steps) to 45 s (180 k-points, 9 steps) on 16 vCPUs (AMD EPYC), summing to 2.1 min.", "r²SCAN single point with band energies, 4 runs (11 atoms, 384 k-points, spin-polarised): from 27 s (bands at 21 k-points) to 39 s (bands at 251 k-points) on 16 vCPUs (AMD EPYC), summing to 2.1 min.", "Together these used 5.2 vCPU-hours."]}}